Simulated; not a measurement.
{"formula": "Gd3Os2O10", "space_group": "P-1", "property": "band gap", "method": {"name": "HSE06, without phonons or spin–orbit coupling", "program": "dft", "known_error": "In our one test on a magnet of a 4d or 5d metal HSE06's gap was about 2 eV wider than the measured one, and in 44 magnetic insulators of 3d metals it missed by 0.7 eV on average."}, "notes": ["Whether the gap is direct is judged in the zone of the magnetic cell, which is twice as large as the crystal's primitive cell and folds its bands.", "HSE06 with spin–orbit coupling isn't set up here for magnets.", "Spin–orbit coupling, which is left out, may change this gap.", "The remaining notes are on the crystal's structure and ground state.", "Without a U, r²SCAN can turn an insulating oxide or halide with moments into a metal.", "The magnetic orders were compared without spin–orbit coupling, which is strong on Os, and can change which is lowest.", "r²SCAN can give a metal moments that are too large, or that the real one lacks, and can choose the wrong order."], "caution": "Some of these results are doubtful; see the notes after them.", "structure": {"cell": {"a": 5.364, "b": 5.368, "c": 7.062, "alpha": 72.32, "beta": 71.58, "gamma": 89.02}, "sites": [["Gd", "1a", 0, 0, 0], ["Gd", "2i", 0.2571, 0.7504, 0.518], ["Os", "2i", 0.3631, 0.3679, 0.1736], ["O", "2i", 0.075, 0.571, 0.1864], ["O", "2i", 0.1087, 0.0629, 0.2846], ["O", "2i", 0.3104, 0.3517, 0.4632], ["O", "2i", 0.3755, 0.8691, 0.7719], ["O", "2i", 0.3903, 0.3134, 0.9063]], "relaxed_in": "r²SCAN", "starting_structure": "a guess, made by putting other elements into another crystal's structure, and relaxing or resizing it with learned potentials"}, "values": {"band_gap_eV": 0.19, "gap_type": "indirect", "least_direct_gap_eV": 0.37, "band_gap_with_spin_orbit_eV": null}, "ground_state": {"method": "r²SCAN", "program": "dft", "energy_above_hull_meV_per_atom": 18, "band_gap_eV": 0.0, "band_gap_with_spin_orbit_eV": 0.0, "magnetic_order": "antiferromagnetic", "kind_of_order_is_decided_in_this_method": false}, "notes_on_the_results": {"notes": ["HSE06 can hold up moments and open a false gap in a compound of a 4d or 5d metal that is really a metal, as many ruthenates and molybdates are.", "The remaining notes are on the crystal's structure and ground state.", "The crystal's relaxation began in space group C2/m with 15 atoms in the primitive cell, and didn't keep that symmetry.", "The magnetic order is undecided, since the lowest states are too close to rank with confidence.", "The ground state's Fermi level lies about 0.3 eV below a gap of about 0.3 eV, with 2 holes between them for every 30 atoms."]}, "run_times": {"this_property": ["HSE06 single point with band energies, 3 runs (30 atoms, 60 k-points, spin-polarised): from 3.1 min (bands at 7 k-points) to 3.6 min (bands at 8 k-points) on 32 vCPUs (Intel Xeon), summing to 10 min.", "PBEsol+U single point, 4 runs (30 atoms, 8 k-points, spin-polarised): 18 to 26 s each on 4 vCPUs (Intel Xeon), summing to 85 s.", "PBEsol+U search for the lowest filling of the orbitals (30 atoms, 8 k-points, spin-polarised, light settings): 5.9 min on 4 vCPUs (Intel Xeon).", "Together these used 5.8 vCPU-hours."]}}